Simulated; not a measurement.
{"reaction": "TeMe(OiPr) → TeMe + OiPr", "what": "Loss of OiPr from isopropoxo(methyl)tellurium as a radical, in the gas", "ligands": {"Me": "methyl", "OiPr": "isopropoxo"}, "about": "Each species is calculated as one uncharged molecule in vacuum, in its lowest form found, whatever its form in a real solid, liquid or vapour. Molecules are chosen to fill series, and some have never been made.", "series": ["Loss of OiPr from MMe(OiPr) as a radical, in the gas", "Loss of X from TeMeX as a radical, in the gas", "Loss of OiPr from Te(OiPr)Z as a radical, in the gas"], "method": {"program": "The DFT code, in Gaussian basis sets, with all electrons and scalar relativity (X2C).", "structures": "Shapes, conformers and spins were searched with the learned potential OrbMol-v2. The lowest few of each spin were then relaxed in PBE0-D3(BJ), which also gave the harmonic vibrations. That used x2c-TZVPPall on C and H, and the energies' basis on other atoms.", "energies": "Single points on those structures, each with a search for lower electronic states, in x2c-TZVPPall (quadruple zeta from K on) with added diffuse functions, and with no counterpoise correction. Open shells are unrestricted, and so is a singlet where that lowers it. Each species has the spin that is lowest in ωB97M-V, which is the main method. ωB97M(2) is a double hybrid.", "CCSD(T)": "On restricted Hartree–Fock orbitals, in x2c-TZVPPall, plus MP2's change on going to x2c-QZVPPall with added diffuse functions. Hf to Hg instead have cc-pwCVTZ-PP and cc-pwCVQZ-PP, with core potentials. The valence is correlated, with any shells just under it, and the rest is frozen. It isn't extrapolated to a complete basis.", "thermal_terms": "An ideal gas at 1 bar, of rigid rotors with PBE0-D3(BJ)'s unscaled harmonic vibrations. The entropy of modes under about 100 cm⁻¹ is damped by Grimme's formula. Only one conformer counts, so entropies and free energies of floppy molecules are rough. All the methods share these terms, and the spin–orbit shift.", "charges_and_bond_orders": "Intrinsic charges and spin populations come from the DFT code's own form of intrinsic atomic orbitals, and bond orders are Wiberg–Mayer indices in similar orbitals.", "spin_orbit_coupling": "Its shift is that of self-consistent two-component PBE0, in a triple-zeta basis with spin–orbit core potentials on heavy atoms. A light degenerate radical has its first-order lowering instead, and a free F, Cl or Br atom has its hydride's shift plus that lowering (an atom's from the DFT code's built-in PBE atom)."}, "check_against_measurements": "This reaction counts as unchecked, as the check had too few cases like it. On 36 measured main-group bond enthalpies (nearly all to H, halogens or alkyls, and none of them to Ga or In), ωB97M-V is off by a mean of 10 kJ/mol (3.1%), and passes the marks that were set beforehand.", "check_of_the_search": "Of 139 random reactions that were searched again, with 2.5 times the effort and other random starts, 0 of 263 species and 2 of 32 saddles came out over 4 kJ/mol lower. The largest fall in a barrier was 41 kJ/mol (13%). The reaction enthalpies moved by a mean of 0.1 kJ/mol (0.04%). That leaves out 1 whose repeat hadn't ended.", "doubts": ["TeMe has a degenerate ground state, whose spin–orbit lowering (about 22 kJ/mol to first order) is treated only roughly, and may be missed in part or wholly. Every method shares that error."], "products_less_reactants": {"enthalpy_at_298_K_kJ_per_mol": {"ωB97M-V": 211.6, "PBE0-D3(BJ)": 204.8, "r²SCAN-D4": 199.9, "ωB97M(2)": 225.2, "CCSD(T)": 223.5}, "agreement": "The 5 values agree on its sign. They span 25 kJ/mol, or 12% of ωB97M-V's.", "its_parts_kJ_per_mol": {"ωB97M-V electronic energy": 246.3, "spin–orbit shift": -22.5, "PBE0-D3(BJ) zero-point energy": -13.3, "heating to 298 K": 1.1}, "PBE0-D3(BJ)_entropy_at_298_K_J_per_mol_K": 162, "ωB97M-V_Gibbs_energy_at_1_bar_kJ_per_mol": {"298 K": 163, "500 K": 128, "700 K": 93}, "D3(BJ)_dispersion's_part_of_PBE0's_value_kJ_per_mol": 11.5}, "the_broken_bond_in_PBE0-D3(BJ)": {"ligand": "OiPr", "distances_Å": {"Te–O": 1.959}, "bond_order": 0.81, "relaxed_force_constant_N_per_m": 313, "ligand's_intrinsic_charge_e": -0.42, "ligand's_Bader_charge_e": -0.56, "electronic_energy_to_part_the_unrelaxed_fragments_kJ_per_mol": 245, "their_relaxation_afterwards_kJ_per_mol": {"the rest": 0, "the ligand": -6}}, "ceilings_on_the_rate": {"method": "A rough ceiling, as no path was searched: the equilibrium constant, times the rate at which the two products would rejoin if every collision of hard spheres 5 Å across did so, and at most kT/h. A barrier to rejoining, a change of spin or the need to line up makes the real rate lower, perhaps by powers of ten. It's the forward rate alone, in the high-pressure limit, so a small molecule at a reactor's pressure can be far slower, and a surface far faster. The rates aren't checked against measurements, and an error of 10 kJ/mol changes one 8-fold at 300 °C. The methods share their entropies, whose error can be tenfold too, and isn't in the spread.", "200 °C": {"log10_of_the_rate_per_s": {"ωB97M-V": -4.9, "PBE0-D3(BJ)": -4.2, "r²SCAN-D4": -3.6, "ωB97M(2)": -6.4, "CCSD(T)": -6.2}, "spread_across_methods_in_powers_of_ten": 2.8, "in_ωB97M-V": {"set_by": "the products' parting", "ΔH_kJ_per_mol": 210, "log10_of_the_prefactor_of_exp(−ΔH/RT)_per_s": 18.3}}, "300 °C": {"log10_of_the_rate_per_s": {"ωB97M-V": -0.8, "PBE0-D3(BJ)": -0.2, "r²SCAN-D4": 0.3, "ωB97M(2)": -2.0, "CCSD(T)": -1.9}, "spread_across_methods_in_powers_of_ten": 2.3, "in_ωB97M-V": {"set_by": "the products' parting", "ΔH_kJ_per_mol": 209, "log10_of_the_prefactor_of_exp(−ΔH/RT)_per_s": 18.3}}, "400 °C": {"log10_of_the_rate_per_s": {"ωB97M-V": 2.1, "PBE0-D3(BJ)": 2.6, "r²SCAN-D4": 3.0, "ωB97M(2)": 1.0, "CCSD(T)": 1.2}, "spread_across_methods_in_powers_of_ten": 2.0, "in_ωB97M-V": {"set_by": "the products' parting", "ΔH_kJ_per_mol": 208, "log10_of_the_prefactor_of_exp(−ΔH/RT)_per_s": 18.2}}}, "species": [{"species": "TeMe(OiPr)", "name": "isopropoxo(methyl)tellurium", "formula": "C4H10OTe", "spin": "singlet", "starts_relaxed": {"by the learned potential": 32, "by DFT, until clearly higher": 3}, "in_PBE0-D3(BJ)": {"bonds_to_the_centre": [{"ligand": "Me", "count": 1, "distances_Å": {"Te–C": 2.128}, "bond_order": 0.98, "relaxed_force_constant_N_per_m": 221, "ligand's_intrinsic_charge_e": -0.15}, {"ligand": "OiPr", "count": 1, "distances_Å": {"Te–O": 1.959}, "bond_order": 0.81, "relaxed_force_constant_N_per_m": 313, "ligand's_intrinsic_charge_e": -0.42}], "angles_degrees": {"C–Te–O": [95]}, "centre's_charge_e": {"intrinsic": 0.57, "Bader": 0.78}, "dipole_moment_D": 1.58, "highest_filled_level_eV": -5.86, "orbital_gap_eV": 4.64, "zero_point_energy_kJ_per_mol": 352.4, "entropy_at_298_K_J_per_mol_K": 400, "strongest_harmonic_infrared_bands_[cm⁻¹,km/mol]": [[647, 27], [975, 68], [1145, 82], [1394, 31], [3135, 56]], "atoms_Å": "Te 0.000 0.000 0.000; C -0.238 0.320 -2.090; H -1.006 -0.340 -2.486; H -0.548 1.357 -2.222; H 0.715 0.154 -2.585; C -0.834 -3.172 1.199; C -0.326 -2.891 -0.199; C 0.361 -4.090 -0.815; O 0.643 -1.841 -0.189; H -1.311 -2.285 1.622; H -1.570 -3.978 1.191; H -0.004 -3.464 1.847; H -1.172 -2.596 -0.834; H -0.327 -4.936 -0.873; H 0.714 -3.856 -1.820; H 1.220 -4.383 -0.209"}}, {"species": "TeMe", "name": "methyltellurium", "formula": "CH3Te", "spin": "doublet", "⟨S²⟩_in_ωB97M-V": 0.753, "starts_relaxed": {"by the learned potential": 16, "by DFT, until clearly higher": 3}, "in_PBE0-D3(BJ)": {"bonds_to_the_centre": [{"ligand": "Me", "count": 1, "distances_Å": {"Te–C": 2.135}, "bond_order": 1.03, "relaxed_force_constant_N_per_m": 219, "ligand's_intrinsic_charge_e": -0.12}], "centre's_charge_e": {"intrinsic": 0.12, "Bader": 0.19}, "centre's_intrinsic_spin_population": 1.0, "dipole_moment_D": 1.29, "highest_filled_level_eV": -5.91, "orbital_gap_eV": 2.19, "zero_point_energy_kJ_per_mol": 91.1, "entropy_at_298_K_J_per_mol_K": 263, "strongest_harmonic_infrared_bands_[cm⁻¹,km/mol]": [[441, 16], [544, 4], [1250, 7], [1456, 10], [3070, 5]], "atoms_Å": "Te 0.000 0.000 0.000; C -0.967 1.304 1.387; H -1.546 2.053 0.854; H -0.231 1.764 2.041; H -1.639 0.683 1.980"}}, {"species": "OiPr", "name": "isopropoxyl radical", "formula": "C3H7O", "smiles": "CC(C)[O]", "spin": "doublet", "⟨S²⟩_in_ωB97M-V": 0.754}], "run_times": ["search over shapes, conformers and spins, with the learned potential OrbMol-v2, 3 runs (5 to 16 atoms): 14 to 92 s each on 4 vCPUs (AMD EPYC).", "PBE0-D3(BJ) relaxations and vibrations, in the DFT code (16 atoms): 200 s on 8 vCPUs (AMD EPYC).", "single points in four functionals, with PBE0's charges and bond orders, in the DFT code (16 atoms): 160 s on 8 vCPUs (AMD EPYC).", "PBE0-D3(BJ) relaxations and vibrations, in the DFT code, 2 runs (5 to 11 atoms): 35 to 118 s each on 4 vCPUs (AMD EPYC).", "single points in four functionals, with PBE0's charges and bond orders, in the DFT code, 2 runs (5 to 11 atoms): 47 to 49 s each on 4 vCPUs (AMD EPYC).", "PBE0 single points without and with spin–orbit coupling, in the DFT code, 3 runs (5 to 16 atoms): 15 to 33 s each on 4 vCPUs (AMD EPYC).", "CCSD(T) in a triple-zeta basis, and MP2 in a quadruple-zeta one, in the DFT code (16 atoms): 148 s on 16 vCPUs (AMD EPYC).", "CCSD(T) in a triple-zeta basis, and MP2 in a quadruple-zeta one, in the DFT code, 2 runs (5 to 11 atoms): 40 to 95 s each on 8 vCPUs (AMD EPYC).", "PBE0-D3(BJ) single points of the two unrelaxed fragments, in the DFT code (5 atoms): 10 s on 4 vCPUs (AMD EPYC)."]}